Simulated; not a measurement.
{"formula": "SrCaZr2O6", "space_group": "Cmmm", "property": "Seebeck coefficient against doping and temperature", "of": {"carriers": "holes"}, "method": {"name": "Boltzmann equation at a constant relaxation time, on HSE06's bands with spin–orbit coupling, as our own script fitted them to its levels and r²SCAN's", "program": "The DFT code and BoltzTraP2 26.3.1", "known_error": "In our only tests with gaps over 1 eV in r²SCAN, on three oxides and TiCoSb, whose gaps reach 2.2 eV, it fell short of all 14 measured coefficients, typically by a third."}, "notes": ["BoltzTraP2 interpolated the bands from 274 k-points that symmetry leaves distinct, and misses further points near the edges by about 2 meV.", "Each mass is that of one parabolic band with as many holes and the same conductivity or Seebeck coefficient.", "The values without an axis are for grains of all orientations side by side.", "While one sign of carrier conducts, the coefficient depends on how the relaxation time changes with energy, and not on its length. The second set of values has scattering in proportion to the density of states, which in doped crystals missed measurements by more, nearly always falling short, and sometimes had the wrong sign.", "Doping only moves the Fermi level in the static crystal's bands, which is crude at 10²¹ per cm³. Phonon drag and polarons are left out, and whether the crystal can be so doped or so heated isn't calculated.", "The remaining notes are on the crystal's structure and ground state.", "The gap in r²SCAN is typically 20 to 30% too narrow, by our tests."], "values": {"net_doping_per_cm3": [1e+18, 1e+19, 1e+20, 1e+21], "seebeck_coefficient_microvolt_per_K": {"300 K": [605, 409, 227, 99], "600 K": [745, 547, 354, 187], "900 K": [827, 629, 432, 248]}, "seebeck_coefficient_with_scattering_by_density_of_states_microvolt_per_K": {"300 K": [507, 312, 143, 25], "600 K": [632, 434, 242, 79], "900 K": [711, 512, 316, 136]}, "seebeck_coefficient_by_axis_microvolt_per_K": {"a": {"300 K": [655, 458, 272, 144], "600 K": [808, 610, 414, 232], "900 K": [865, 667, 469, 275]}, "b": {"300 K": [584, 389, 212, 111], "600 K": [754, 557, 365, 209], "900 K": [848, 650, 453, 270]}, "c": {"300 K": [604, 407, 221, 72], "600 K": [711, 513, 318, 143], "900 K": [786, 588, 391, 207]}}, "conductivity_over_relaxation_time_1e18_per_ohm_m_s": {"300 K": [0.02, 0.2, 2.0, 18], "600 K": [0.017, 0.17, 1.6, 15], "900 K": [0.013, 0.13, 1.3, 12]}, "conductivity_over_relaxation_time_by_axis_1e18_per_ohm_m_s": {"a": {"300 K": [0.0086, 0.087, 0.94, 13], "600 K": [0.012, 0.12, 1.2, 13], "900 K": [0.012, 0.12, 1.2, 12]}, "b": {"300 K": [0.017, 0.17, 1.6, 13], "600 K": [0.013, 0.13, 1.3, 12], "900 K": [0.011, 0.11, 1.1, 11]}, "c": {"300 K": [0.035, 0.34, 3.4, 28], "600 K": [0.025, 0.25, 2.4, 19], "900 K": [0.016, 0.16, 1.6, 14]}}, "fermi_level_below_the_valence_band_top_eV": {"300 K": [-0.11, -0.05, 0.02, 0.13], "600 K": [-0.29, -0.17, -0.05, 0.09], "900 K": [-0.52, -0.34, -0.16, 0.03]}, "conductivity_mass_in_electron_masses": {"300 K": [1.4, 1.4, 1.4, 1.6], "600 K": [1.7, 1.7, 1.7, 1.9], "900 K": [2.1, 2.1, 2.2, 2.3]}, "seebeck_mass_in_electron_masses": {"300 K": [2.4, 2.4, 2.6, 3.5], "600 K": [3.5, 3.5, 3.6, 4.3], "900 K": [4.4, 4.4, 4.5, 4.8]}, "highest_power_factor_over_relaxation_time_1e10_W_per_m_K2_s": {"300 K": 17, "600 K": 52, "900 K": 74}, "doping_at_that_power_factor_per_cm3": {"300 K": 1e+21, "600 K": 1e+21, "900 K": 1e+21}, "seebeck_coefficient_at_that_power_factor_microvolt_per_K": {"300 K": 99, "600 K": 187, "900 K": 248}, "with_a_coefficient_of_at_least_100_microvolt_per_K": {"highest_power_factor_over_relaxation_time_1e10_W_per_m_K2_s": {"300 K": 17}, "doping_at_that_power_factor_per_cm3": {"300 K": 9e+20}, "seebeck_coefficient_at_that_power_factor_microvolt_per_K": {"300 K": 101}}, "gap_of_these_bands_eV": 4.8}, "structure": {"cell": {"a": 8.048, "b": 8.118, "c": 4.16}, "sites": [["Sr", "2a", 0, 0, 0], ["Ca", "2b", 0.5, 0, 0], ["Zr", "4f", 0.25, 0.25, 0.5], ["O", "4e", 0.25, 0.25, 0], ["O", "4h", 0.3187, 0, 0.5], ["O", "4j", 0, 0.1853, 0.5]], "relaxed_in": "r²SCAN", "starting_structure": "a calculated one from the Alexandria database"}, "ground_state": {"method": "r²SCAN", "program": "dft", "energy_above_hull_meV_per_atom": 56, "magnetic_order": "none"}, "notes_on_the_results": {"notes": ["The bands are r²SCAN's, corrected by a fit to HSE06's own levels at 46 k-points. Near the edges the fit misses a point that is left out of it by about 5 meV, on average.", "The bands have a gap of 4.80 eV, against a gap of 3.82 eV in r²SCAN with spin–orbit coupling.", "Within 0.3 eV of their top, the valence bands have maxima at the zone-boundary point k = (0, 0, 0.5) (one valley), at the zone-boundary point k = (0, 0, 0.5) (one valley, 0.04 eV lower), at Γ (one valley, 0.13 eV lower), at Γ (one valley, 0.18 eV lower) and further off at other points. Here k is in the reciprocal axes of the conventional cell. Valleys with a barrier of under 15 meV between them count as one.", "The highest power factor is sought among the dopings of 10¹⁷ to 10²¹ per cm³ that give the coefficient the carriers' own sign, and leave the Fermi level within 0.5 eV of the gap. At 300, 600 and 900 K it is still rising at one of those limits. At 300 K its coefficient is under 100 μV/K in size, so the carriers' own conduction of heat would leave a poor thermoelectric."]}, "run_times": {"this_property": ["r²SCAN+SOC single point with band energies, 5 runs (10 atoms, 64 k-points): from 12 s (bands at 15 k-points) to 54 s (bands at 76 k-points) on 16 vCPUs (Intel Xeon), summing to 2.1 min.", "r²SCAN+SOC single point with band energies (10 atoms, 64 k-points, bands at 12 k-points): 21 s on 4 vCPUs (Intel Xeon).", "Gaussian-process model of a hybrid's correction to the bands, 3 runs: 2 s each on 4 vCPUs (Intel Xeon), summing to 6 s.", "HSE06+SOC single point with band energies, 2 runs (10 atoms, 45 k-points, light settings): 67 s (bands at 19 k-points) and 67 s (bands at 15 k-points) on 16 vCPUs (Intel Xeon).", "BoltzTraP2, band interpolation and Boltzmann transport (10 atoms, 11 bands, 274 irreducible k-points): 7 s on 4 vCPUs (Intel Xeon).", "BoltzTraP2, band interpolation and search for valleys (10 atoms, 11 bands, 274 irreducible k-points): 3 s on 4 vCPUs (Intel Xeon).", "Together these used 72 vCPU-minutes."]}}